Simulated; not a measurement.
{"formula": "SrCoSi", "space_group": "P4/nmm", "property": "orbital make-up of the electronic states", "method": {"name": "r²SCAN+rVV10, with Löwdin's projections of the states", "program": "our DFT code", "known_error": "In our tests on 61 crystals, our DFT code and VASP agreed within 0.05 eV on a centre and 1 point on a share nine times in ten, but another choice of orbitals often changes a share by 10 to 60% of itself, and typically moves a centre by 0.1 eV, or by 0.3 for an early metal's d and 0.7 for a metal's p."}, "notes": ["Our DFT code projects the states on free atoms' orbitals, made orthogonal by Löwdin's method, and our own script averages over energy, so counts and shares are approximate.", "A shell's centre is the mean energy of the middle 80% of its filled states, over all its element's atoms, and its marks are the means around their 10% and 90% points. Its count includes its share of the bonds, so a formally empty shell has one too.", "Energies are from the Fermi level, and states are counted down to −12 eV, or −17 for Si 3p. A shell may have gaps between its marks, so its centre is a mean and needn't be a level. Weight in a distant band can pull a mark far out, and the centre too.", "Densities of states are of both spins, and are converged to about 5%, except beside narrow peaks and in dips. Those at the Fermi level are averaged over about 0.1 eV, so beside a steep edge they take in its tail.", "The rest of the states lies in shells that aren't named, such as most elements' outer s, or in no orbital, as between the atoms. Most metals' empty p shells aren't projected on, so their neighbours' counts and shares take in part of that weight.", "The empty d shell of Sr is projected on for the shares, and not for the counts.", "The d shell of Sr is wide enough to take in part of the neighbours' states, so its weight at the Fermi level can be too high."], "structure": {"origin_choice": 2, "cell": {"a": 3.88, "c": 8.962}, "sites": [["Sr", "2c", 0.25, 0.25, 0.3017], ["Co", "2a", 0.75, 0.25, 0], ["Si", "2c", 0.25, 0.25, 0.8749]], "relaxed_in": "r²SCAN+rVV10", "starting_structure": "a calculated one, made by putting other elements into a structure from the Materials Project or the Crystallography Open Database and relaxing it with the learned potential PET-OMat"}, "values": {"filled_shells": {"Co 3d": {"electrons_per_atom": 8.1, "centre_eV": -1.96, "lower_mark_eV": -3.6, "upper_mark_eV": -0.8}, "Si 3p": {"electrons_per_atom": 3.3, "centre_eV": -2.96, "lower_mark_eV": -4.6, "upper_mark_eV": -0.8}}, "states_at_the_fermi_level_per_eV_per_atom": 0.47, "mean_states_per_eV_per_atom_in_ranges_from_the_fermi_level": {"−1.5 to 0 eV": 1.11, "−0.3 to 0 eV": 0.71, "0 to 0.3 eV": 0.4, "0 to 1.5 eV": 0.63}, "shares_at_the_fermi_level_percent": {"Sr 4d": 41, "Co 3d": 30, "Si 3p": 16, "the rest": 13}, "states_at_the_fermi_level_per_eV_per_atom_of_its_element": {"Sr 4d": 0.58, "Co 3d": 0.42, "Si 3p": 0.22}}, "ground_state": {"method": "r²SCAN+rVV10", "program": "our DFT code", "energy_above_hull_meV_per_atom": 0, "magnetic_order": "none"}, "notes_on_the_results": {"notes": ["Within 1.5 eV of the Fermi level the density of states, per eV and atom and averaged over about 0.1 eV, is highest (2.14) at −1.40 eV. It stays above half of that from −1.63 to −0.93 eV, which reaches beyond those 1.5 eV. Within 1.5 eV of the Fermi level it is lowest (0.37) at +0.30 eV."]}, "run_times": {"this_property": ["Our DFT code, r²SCAN+rVV10 single point with density of states, 2 runs (6 atoms, 324 k-points, 2,312-point k-mesh for the density of states): 11 to 16 s each on 16 vCPUs (AMD EPYC).", "Of these, the runs added for the analysis of the shells (methods run: r²SCAN+rVV10) used 2.9 vCPU-minutes.", "Of these, the runs added for the analysis of the Fermi level (methods run: r²SCAN+rVV10) used 4.3 vCPU-minutes.", "A calculation may also rest on runs that weren't added for it."]}}